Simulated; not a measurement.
{"formula": "Ta5Nb2Co6", "space_group": "R-3m", "property": "electric field gradients and quadrupole couplings", "method": {"name": "r²SCAN", "program": "dft", "known_error": "In our tests on 74 crystals, none a known magnet or with a U, 83 quadrupole couplings lay typically 10% from the measured ones, but small ones can be far off, and in four salts with nearly degenerate d orbitals Fe's Mössbauer splittings were mostly 1.6 to 3 times too large."}, "notes": ["The gradients are for atoms at rest. Vzz is the tensor's principal value of largest size. A coupling is the size of eQVzz/h, for the isotope's tabulated quadrupole moment Q (Stone, IAEA, INDC(NDS)-0833, 2021). A site's number counts its element's sites in the structure's order.", "Spin–orbit coupling is left out, which can move the gradients at and beside Ta. In our tests it moved some heavy elements' by next to nothing, and Bi's in Bi₂Se₃ by over half.", "The remaining notes are on the crystal's structure and ground state.", "r²SCAN puts the magnetic metals Cr, Fe and Co too low in energy beside many of their compounds, so one that has been made can seem unstable, most of all where that element is among its competing phases.", "r²SCAN can give a metal moments that are too large, or that the real one lacks, and can choose the wrong order."], "caution": "Some of these results are doubtful; see the notes after them.", "values": {"sites": {"Ta1": {"Vzz_1e21_V_per_m2": -8.76, "asymmetry": 0.62, "isotope": "181Ta", "quadrupole_coupling_size_MHz": 671, "highest_NQR_line_MHz": 138}, "Ta2": {"Vzz_1e21_V_per_m2": -13.4, "asymmetry": 0.21, "isotope": "181Ta", "quadrupole_coupling_size_MHz": 1026, "highest_NQR_line_MHz": 219}, "Ta3": {"Vzz_1e21_V_per_m2": 24.6, "asymmetry": 0.03, "isotope": "181Ta", "quadrupole_coupling_size_MHz": 1887, "highest_NQR_line_MHz": 404}, "Nb": {"Vzz_1e21_V_per_m2": 0.77, "asymmetry": 0.52, "Vzz_axis": "at right angles to c", "isotope": "93Nb", "quadrupole_coupling_size_MHz": 5.96, "highest_NQR_line_MHz": 0.971}, "Co": {"Vzz_1e21_V_per_m2": 1.75, "asymmetry": 0.36, "isotope": "59Co", "quadrupole_coupling_size_MHz": 17.8, "highest_NQR_line_MHz": 3.77}}}, "structure": {"cell": {"a": 4.943, "c": 26.271}, "sites": [["Ta", "3a", 0, 0, 0], ["Ta", "6c", 0, 0, 0.1659], ["Ta", "6c", 0, 0, 0.4498], ["Nb", "6c", 0, 0, 0.3455], ["Co", "18h", 0.163, 0.837, 0.7458]], "relaxed_in": "r²SCAN", "starting_structure": "a calculated one from the Open Quantum Materials Database"}, "ground_state": {"method": "r²SCAN", "program": "dft", "energy_above_hull_meV_per_atom": 40, "magnetic_order": "antiferromagnetic", "kind_of_order_is_decided_in_this_method": false}, "notes_on_the_results": {"notes": ["At Ta1, Ta2, Ta3 and Co, a coarser mesh of k-points may change the gradient by up to a quarter, or by 0.04 × 10²¹ V/m² where it is small.", "The gradients are those of the magnetic state, whose order, uneven filling of the orbitals or slight distortion can give a site a gradient or an asymmetry that the structure's symmetry forbids. Where it makes a site's atoms differ, the largest is given. Vzz runs from +1.42 to +1.75 at Co. An NQR line leaves out the hyperfine field of that order, which would split it.", "The remaining notes are on the crystal's structure and ground state.", "The magnetic order is undecided, since the lowest states are too close to rank with confidence.", "In its magnetic order, a distortion strains the crystal by up to 1.3% and shifts atoms by up to 0.01 Å, which is averaged out in the structure that is given."]}, "run_times": {"this_property": ["r²SCAN single point with electric field gradients, 2 runs (13 atoms, spin-polarised): 5.5 min (500 k-points) and 20 min (1,014 k-points) on 32 vCPUs.", "r²SCAN single point with electric field gradients, with its SCF unconverged, 2 runs (13 atoms, 500 k-points, spin-polarised): 8.3 to 17 min each on 16 vCPUs (AMD EPYC).", "r²SCAN single point (13 atoms, 500 k-points, spin-polarised): 10 min on 32 vCPUs (Intel Xeon).", "Together these used 26 vCPU-hours."]}}